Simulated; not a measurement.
{"formula": "MnNb3(PO4)6", "space_group": "P1", "property": "orbital make-up of the electronic states", "method": {"name": "r²SCAN+U (U = 1.7 eV on Mn), with Löwdin's projections of the states", "program": "our DFT code", "known_error": "In our tests on eleven compounds of Cr to Ni, VASP's U, which acts on other orbitals than our DFT code's, gave the d states 1 to 9 points more of the valence edge, in one made the lowest empty state another band's, and moved the d states' centre up by up to 0.4 eV and the anion's p down by up to 0.6 in the five where those were compared, while another choice of orbitals often changes a share by 10 to 60% of itself."}, "notes": ["Our DFT code projects the states on free atoms' orbitals, made orthogonal by Löwdin's method, and our own script averages over energy, so counts and shares are approximate.", "A shell's centre is the mean energy of the middle 80% of its filled states, over all its element's atoms, and its marks are the means around their 10% and 90% points. Its count includes its share of the bonds, so a formally empty shell has one too.", "What a shell has below the lowest energy that is counted, as in the 2s bands of N, O and F, is left out, so its count can be short.", "Energies are from the valence-band top, and states are counted down to −12 eV. A shell may have gaps between its marks, so its centre is a mean and needn't be a level. Weight in a distant band can pull a mark far out, and the centre too.", "The U lowers the filled states of the shell that it acts on and raises the empty ones, so these figures depend on its size.", "The shares of the highest filled and the lowest empty state are means over any states that are degenerate with them. Those within 0.3 eV can differ, since a flatter band nearby can outweigh that state.", "The rest of the states lies in shells that aren't named, such as most elements' outer s, or in no orbital, as between the atoms. Most metals' empty p shells aren't projected on, so their neighbours' counts and shares take in part of that weight.", "The remaining notes are on the crystal's structure and ground state.", "In our tests on oxides, the gap in r²SCAN with a U missed measured ones by 0.5 eV on average, and was about as often too wide as too narrow.", "r²SCAN+U can choose the wrong magnetic order, or give one to a crystal that really has none.", "With a U, an order of the d orbitals can distort a crystal far more than it really does."], "caution": "The crystal's structure or ground state is in some doubt; see the notes after the results.", "values": {"filled_shells": {"Mn 3d": {"electrons_per_atom": 4.8, "centre_eV": -3.69, "lower_mark_eV": -6.5, "upper_mark_eV": -0.8}, "Nb 4d": {"electrons_per_atom": 2.5, "centre_eV": -5.71, "lower_mark_eV": -9.4, "upper_mark_eV": -2.9}, "P 3p": {"electrons_per_atom": 1.0, "centre_eV": -6.21, "lower_mark_eV": -8.0, "upper_mark_eV": -3.1}, "O 2p": {"electrons_per_atom": 5.0, "centre_eV": -3.99, "lower_mark_eV": -7.7, "upper_mark_eV": -1.5}}, "shares_within_0.3_eV_of_the_valence_band_top_percent": {"Mn 3d": 45, "O 2p": 44, "P 3p": 2, "Nb 4d": 1, "the rest": 8}, "shares_within_0.3_eV_of_the_conduction_band_bottom_percent": {"Mn 3d": 60, "O 2p": 25, "Nb 4d": 3, "P 3p": 2, "the rest": 10}, "shares_of_the_highest_filled_state_percent": {"O 2p": 47, "Mn 3d": 44, "P 3p": 1, "the rest": 7}, "shares_of_the_lowest_empty_state_percent": {"Mn 3d": 60, "O 2p": 21, "Nb 4d": 5, "P 3p": 2, "the rest": 11}, "other_spins_edge_below_the_valence_band_top_eV": 1.05, "other_spins_edge_above_the_conduction_band_bottom_eV": 1.01, "top_and_bottom_have_opposite_spins": false}, "structure": {"cell": {"a": 8.58, "b": 8.626, "c": 8.874, "alpha": 90.77, "beta": 118.07, "gamma": 119.61}, "sites": [["Mn", "1a", 0, 0, 0], ["Nb", "1a", 0.4242, 0.7113, 0.1406], ["Nb", "1a", 0.4297, 0.2137, 0.6488], ["Nb", "1a", 0.9934, 0.4965, 0.4933], ["P", "1a", 0.2044, 0.8231, 0.3159], ["P", "1a", 0.2052, 0.89, 0.8239], ["P", "1a", 0.488, 0.3802, 0.3121], ["P", "1a", 0.4962, 0.6112, 0.8166], ["P", "1a", 0.9314, 0.1048, 0.309], ["P", "1a", 0.9306, 0.3211, 0.8225], ["O", "1a", 0.0431, 0.8922, 0.847], ["O", "1a", 0.0477, 0.841, 0.1594], ["O", "1a", 0.0811, 0.6387, 0.3489], ["O", "1a", 0.0855, 0.729, 0.6525], ["O", "1a", 0.1148, 0.5042, 0.9843], ["O", "1a", 0.1264, 0.1361, 0.4817], ["O", "1a", 0.285, 0.5591, 0.6463], ["O", "1a", 0.3187, 0.2072, 0.1517], ["O", "1a", 0.3443, 0.0738, 0.7972], ["O", "1a", 0.3451, 0.9858, 0.4925], ["O", "1a", 0.3604, 0.864, 0.9841], ["O", "1a", 0.3639, 0.8117, 0.2875], ["O", "1a", 0.4682, 0.6111, 0.9764], ["O", "1a", 0.4705, 0.55, 0.2837], ["O", "1a", 0.4941, 0.3523, 0.4853], ["O", "1a", 0.5109, 0.4418, 0.7918], ["O", "1a", 0.6808, 0.7918, 0.8428], ["O", "1a", 0.7093, 0.4441, 0.349], ["O", "1a", 0.7195, 0.2787, 0.7965], ["O", "1a", 0.73, 0.9197, 0.2748], ["O", "1a", 0.9067, 0.2647, 0.3438], ["O", "1a", 0.921, 0.365, 0.6512], ["O", "1a", 0.9516, 0.1076, 0.1487], ["O", "1a", 0.952, 0.1609, 0.8419]], "relaxed_in": "r²SCAN+U (U = 1.7 eV on Mn)", "starting_structure": "a calculated one from the Materials Project"}, "ground_state": {"method": "r²SCAN+U", "program": "our DFT code", "energy_above_hull_meV_per_atom": 0, "magnetic_order": "ferromagnetic", "kind_of_order_is_decided_in_this_method": false}, "notes_on_the_results": {"notes": ["The remaining notes are on the crystal's structure and ground state.", "The crystal's relaxation began in space group R3 with 34 atoms in the primitive cell, and didn't keep that symmetry.", "The magnetic order is undecided, since the lowest states are too close to rank with confidence. The spins lie 8.6 Å or more apart and hardly couple, so they would be paramagnetic at all but the lowest temperatures.", "The gap depends on the order: in r²SCAN+U and on the same k-points, another state, with opposed spins and no net moment, has a gap that is 0.09 eV wider.", "The electrons with a U may settle in several states, and this is the lowest that a search found in this cell."]}, "run_times": {"this_property": ["Our DFT code, r²SCAN+U single point with density of states (34 atoms, 4×4×4 k-mesh, 576-point k-mesh for the density of states, spin-polarised): 10 min on 16 vCPUs (AMD EPYC)."]}}